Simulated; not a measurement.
{"formula": "TlFeS2", "space_group": "C2/m", "property": "refractive index and optical absorption", "method": {"name": "r²SCAN by independent particles, moved to HSE06's gap, without excitons, local fields, phonons or spin–orbit coupling", "program": "dft", "known_error": "We have no test on magnets, and in our tests on 54 other crystals with direct gaps over 1.2 eV, it missed the refractive index measured below the gap by 3% on average."}, "notes": ["In a magnet one shift for all transitions is crude, and those within an ion's own shell, which colour many such crystals, are missing. If p, d or f levels of Tl form a band edge, spin–orbit coupling mixes them, which can brighten a weak or forbidden transition, though not one that parity forbids, and can shrink the spread between polarisations.", "HSE06 can open a false gap in a magnetic chalcogenide, pnictide or intermetallic compound of V, Cr, Fe, Co or Ni that is really a metal, or make a real gap far too wide: in one of our tests three times the measured one.", "The onsets share the error of HSE06's gap. In our tests on 44 magnetic insulators of 3d metals, HSE06 missed the measured gap, mostly an edge of absorption, by 0.7 eV on average, and was usually too wide.", "The remaining notes are on the crystal's structure and ground state.", "r²SCAN can choose the wrong magnetic order, or give one to a crystal that really has none."], "caution": "The crystal's structure or ground state is in some doubt; see the notes after the results.", "structure": {"cell": {"a": 11.929, "b": 5.364, "c": 6.953, "beta": 118.03}, "sites": [["Tl", "4i", 0.1777, 0, 0.6458], ["Fe", "4g", 0, 0.2498, 0], ["S", "4i", 0.166, 0, 0.0832], ["S", "4i", 0.4619, 0, 0.7215]], "relaxed_in": "r²SCAN", "starting_structure": "a measured one from the Crystallography Open Database"}, "values": {"refractive_index_at_long_wavelengths": 2.67, "electronic_permittivity": 7.1, "refractive_index_at_589_nm": 3.02, "refractive_index_at_589_nm_by_polarisation": {"at 24° from a": 2.87, "at 52° from c": 2.96, "along b": 3.21}, "birefringence_at_long_wavelengths": 0.235, "birefringence_at_589_nm": 0.337, "abbe_number": null, "onset_of_direct_absorption_at_1_per_μm_eV": 2.48, "onset_above_band_gap_eV": 0.18, "onset_of_direct_absorption_at_10_per_μm_eV": 2.69, "direct_absorption_at_589_nm_per_μm": 0, "efficiency_of_an_ideal_solar_cell_0.5_μm_thick_by_direct_absorption_percent": 11.9}, "ground_state": {"method": "r²SCAN", "program": "dft", "energy_above_hull_meV_per_atom": 0, "magnetic_order": "antiferromagnetic"}, "notes_on_the_results": {"notes": ["Every transition is moved up by 1.04 eV, which makes the least direct gap 2.45 eV, as in HSE06. The band gap in HSE06 is 2.30 eV, and without phonons nothing is absorbed between the two.", "The transition across r²SCAN's least direct gap is weak: its Kane energy 2|p|²/m is 0.08 eV, as a mean over polarisations. The first transition at that point whose mean Kane energy is 1 eV or more lies 2.07 eV higher.", "Some polarisation reaches 1 per μm at 2.45 eV, and at 2.59 eV all of them do, a spread of 0.14 eV. The first polarisation lies nearly perpendicular to the ab plane and the last along b, 90° apart.", "Up to 9 eV, the mean ε₂, smoothed, has peaks of 9.0 at 3.2 eV, 9.3 at 5.1 eV and 7.2 at 6.6 eV.", "The mean index rises by 0.5866 from 656 to 486 nm, for an Abbe number of 3.4, which doesn't count, since the crystal absorbs at or near those wavelengths.", "Sunlight (AM1.5G) offers 8.9 mA/cm² above the band gap of 2.30 eV, of which a film 500 nm thick on a mirror, with no reflection at its front, absorbs 6.5 by direct transitions. With only the radiative loss of a perfect absorber with that gap, a film's efficiency would be 11.9%.", "The remaining notes are on the crystal's structure and ground state.", "Without a U, the gap in r²SCAN of a compound with moments on an open d shell can be several times too narrow."]}, "run_times": {"this_property": ["HSE06 single point with band energies (16 atoms, 25 k-points, bands at 7 k-points, spin-polarised): 56 s on 16 vCPUs (AMD EPYC).", "r²SCAN single point with independent-particle optics, 2 runs (16 atoms, 98 k-points, spin-polarised): 23 s (1 k-point for the optics, 44 empty bands) and 10 min (92 empty bands) on 16 vCPUs (AMD EPYC).", "Together these used 3.1 vCPU-hours."]}}